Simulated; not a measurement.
{"material": "amorphous Al₂O₃", "defect": "interstitial B", "method": "These results are calculated by density functional theory, in the hybrid HSE06 unless a key names another functional. The film is modelled by 6 periodic cells, with no surface, which were chosen from 8 for a low energy and a wide gap. First the learned potential PET-MAD-S 1.6 quenched them from the melt at about 60 K/ps, with springs to keep hot anions from pairing. r²SCAN then aged each by keeping whichever of over 100 local disturbances lowered it, and r²SCAN+rVV10 relaxed it to zero stress. Plain r²SCAN then relaxed its atoms once more. Each site is a random hollow of a cell. The film only relaxes about the defect, and isn't melted or annealed with it, so an impurity that was there during growth may be bonded otherwise. The search can move the defect by a bond or more, and to another place at each charge. Our plane-wave PAW DFT code relaxed each charge at fixed volume and spin, first in r²SCAN (500 eV) from distorted starts and from the neighbouring charges' structures, and then in HSE06 (450 eV) from the best of those, at the k-point (¼, ¼, ¼), with Γ too for the band edges. Spin–orbit coupling and zero-point motion are left out. Charged cells have Kumagai and Oba's correction, and vertical levels that of Gake et al., both in our own code, with the film's dielectric constants from perturbation theory in r²SCAN, at Γ in one to three of its cells.", "known_error": "In our tests, mostly on vacancies, H and main-group guests in oxides and nitrides, a site's thermodynamic level in HSE06 moved by 0.05 eV in VASP at the same structures (root mean square), by 0.2 in a cell four times as large, and by 0.2 with 60% more starts, which moved a mean of six sites by 0.1. Most hardly moved, and a few by 1 eV or more. Those starts moved HSE06's vertical levels by 0.4 eV, and formation energies in both HSE06 and r²SCAN by 0.2, apart from two sites in Si₃N₄. Where we compared them, HSE06's gaps of such cells lay from about 1.5 eV under measured ones (SiO₂ and AlN) to about 1 over (Nb₂O₅), so whether a level near an edge is in a real film's gap isn't settled.", "check_against_measurements": "In HSE06, eleven vertical levels in amorphous oxides were 0.9 eV from measured absorption, photoemission and detrapping energies (root mean square), which misses our bar of 0.6, though an absorption also has the attraction that these leave out. The error in a change was 1.2 eV, against 2.1 for predicting none. HSE06's thermodynamic levels in two silicate glasses failed against redox potentials in melts: under 80% of pairs were in order, and changes were worse than predicting none. A melt compensates each charge and these cells don't, and the errors follow the defect's charge, by about 1 eV for each unit.", "definitions": "A level is the Fermi level at which two relaxed charges are equal in energy, whatever barrier lies between them. A vertical level keeps the atoms of its first charge, and has no attraction between electron and hole. Each method's edges are its own highest filled and lowest empty levels of the same cell with nothing added. They can be tail states, and they and the film's own traps can lie on the miscoordinated atoms that a fast quench leaves. U is the level at which a charge gains an electron less that at which it loses one. It is given only at sites where every carrier is on or beside the defect, and the spin on the B changes in both steps with no bond between anions made or broken, so its mean needn't be the difference of the mean levels. A carrier counts as spread if under about half of it lies in a sphere of 15 atoms' volume. So small a cell can't hold a shallow, hydrogen-like state. A state with no unpaired electron is spin-restricted. Each method has its own state of each charge, which is the lowest that it found, except that one with a spread carrier has to be 0.7 eV lower to count, and one with a carrier trapped elsewhere 0.5 eV. Charges that weren't tried can be lower, as the film itself can trap further carriers. A bond is any contact within 0.45 Å of the covalent radii's sum that no third atom bridges at over 80°. Formation energies have the Fermi level at the method's own valence edge, and exchange atoms with α-rhombohedral B. They leave out what the glass itself gained, where undoing the defect shows a gain. If the B held all the change, its formal valence would be the charge. An atom's spin or share is that in its Voronoi cell.", "charges_tried": ["+3", "+2", "+1"], "site": "1 of 6", "place_angstrom": [1.19, 5.6, 7.64], "the_host_cells_atoms_by_number_of_bonds_in_r2scan": {"Al": {"4": 16, "5": 25, "6": 3}, "O": {"3": 57, "4": 9}}, "structure_before_relaxing_made_from_the_r2scan_host": {"lattice_angstrom": [[10.449, 0.259, -0.019], [0.262, 10.756, 0.165], [-0.018, 0.166, 10.526]], "positions_angstrom": {"Al1": [6.58, 10.98, 6.12], "Al2": [1.52, 3.31, 2.31], "Al3": [10.37, 10.93, 10.51], "Al4": [8.77, 9.14, 6.63], "Al5": [0.96, 8.06, 4.69], "Al6": [7.98, 6.15, 5.68], "Al7": [7.41, 5.79, 0.95], "Al8": [1.61, 1.05, 4.25], "Al9": [8.69, 9.91, 3.99], "Al10": [6.87, 8.11, 9.58], "Al11": [3.22, 6.97, 6.41], "Al12": [0.59, 3.12, 9.96], "Al13": [7.49, 10.69, 8.89], "Al14": [1.97, 8.17, 0.34], "Al15": [7.81, 3.78, 6.49], "Al16": [9.69, 1.61, 2.25], "Al17": [3.84, 7.44, 8.91], "Al18": [6.01, 8.2, 6.85], "Al19": [8.77, 5.45, 8.91], "Al20": [4.64, 2.1, 4.0], "Al21": [2.36, 0.94, 8.54], "Al22": [9.95, 7.95, 9.27], "Al23": [9.3, 7.01, 3.03], "Al24": [0.28, 5.63, 0.72], "Al25": [6.92, 1.86, 1.5], "Al26": [3.53, 3.02, 10.41], "Al27": [8.29, 2.46, 8.82], "Al28": [2.07, 0.73, 1.0], "Al29": [0.48, 2.52, 6.94], "Al30": [1.43, 8.69, 7.69], "Al31": [2.34, 6.33, 3.1], "Al32": [4.79, 7.46, 1.51], "Al33": [3.37, 9.71, 3.6], "Al34": [5.03, 2.28, 7.23], "Al35": [3.55, 10.23, 6.75], "Al36": [7.92, 4.07, 3.42], "Al37": [2.69, 4.0, 5.0], "Al38": [4.94, 5.2, 5.42], "Al39": [5.03, 4.35, 2.28], "Al40": [3.0, 4.25, 7.91], "Al41": [9.11, 1.53, 5.36], "Al42": [6.05, 3.78, 9.64], "Al43": [5.94, 10.16, 3.1], "Al44": [8.3, 9.64, 1.15], "O45": [1.94, 4.58, 3.37], "O46": [7.37, 9.26, 7.85], "O47": [2.87, 2.28, 4.47], "O48": [5.61, 1.81, 5.51], "O49": [8.24, 3.07, 4.85], "O50": [7.26, 5.09, 9.97], "O51": [0.45, 1.38, 5.6], "O52": [5.01, 6.96, 5.99], "O53": [10.07, 8.86, 7.75], "O54": [2.48, 8.13, 3.67], "O55": [6.75, 4.95, 2.36], "O56": [8.8, 0.74, 9.12], "O57": [8.7, 5.3, 7.07], "O58": [3.09, 5.77, 5.11], "O59": [8.58, 5.74, 4.06], "O60": [0.42, 1.44, 0.49], "O61": [3.13, 1.2, 10.1], "O62": [4.38, 0.35, 3.52], "O63": [6.9, 3.4, 7.97], "O64": [2.2, 10.81, 2.81], "O65": [1.96, 10.34, 7.85], "O66": [0.55, 2.14, 3.14], "O67": [9.4, 3.76, 9.33], "O68": [7.03, 10.84, 1.94], "O69": [7.63, 7.79, 6.01], "O70": [8.44, 10.92, 6.26], "O71": [6.68, 4.94, 5.61], "O72": [0.93, 1.95, 8.52], "O73": [2.21, 3.86, 9.5], "O74": [0.57, 3.97, 1.0], "O75": [9.1, 6.2, 1.45], "O76": [1.55, 7.63, 6.25], "O77": [3.39, 8.48, 7.52], "O78": [3.28, 6.01, 8.01], "O79": [5.64, 2.51, 2.51], "O80": [9.16, 0.23, 1.28], "O81": [1.66, 3.81, 6.61], "O82": [7.11, 9.7, 10.31], "O83": [8.29, 7.22, 9.16], "O84": [4.59, 4.06, 4.02], "O85": [6.38, 7.2, 0.72], "O86": [4.09, 6.06, 2.31], "O87": [1.51, 6.75, 1.33], "O88": [4.86, 3.98, 0.5], "O89": [5.26, 9.76, 6.36], "O90": [4.51, 3.19, 8.81], "O91": [9.11, 2.58, 7.05], "O92": [0.46, 6.75, 3.66], "O93": [5.56, 7.6, 8.55], "O94": [9.7, 9.16, 10.57], "O95": [8.35, 2.8, 2.16], "O96": [4.81, 8.87, 2.59], "O97": [3.57, 1.15, 7.28], "O98": [8.56, 8.64, 2.68], "O99": [4.19, 3.9, 6.51], "O100": [6.98, 2.36, 10.28], "O101": [3.71, 7.99, 10.61], "O102": [1.62, 10.07, 10.91], "O103": [6.21, 0.95, 7.76], "O104": [2.65, 10.26, 5.2], "O105": [9.19, 0.72, 3.74], "O106": [2.79, 2.45, 1.48], "O107": [7.01, 10.05, 4.48], "O108": [9.82, 9.03, 5.05], "O109": [10.35, 6.18, 9.54], "O110": [1.44, 7.9, 9.27], "B111": [1.19, 5.6, 7.64]}}, "gap_in_hse06_ev": 5.67, "gap_in_r2scan_ev": 4.57, "levels": [{"charges": "+3/+2", "above_valence_edge_in_hse06_ev": 3.8, "below_conduction_edge_in_hse06_ev": 1.87, "above_valence_edge_in_r2scan_ev": 2.74}, {"charges": "+2/+1", "above_valence_edge_in_hse06_ev": 2.82, "below_conduction_edge_in_hse06_ev": 2.85, "above_valence_edge_in_r2scan_ev": 2.14}, {"charges": "+3/+1", "above_valence_edge_in_hse06_ev": 3.31, "below_conduction_edge_in_hse06_ev": 2.36, "above_valence_edge_in_r2scan_ev": 2.44}], "vertical_levels": [{"from_charge": "+2", "to_charge": "+3", "above_valence_edge_in_hse06_ev": 0.83, "below_conduction_edge_in_hse06_ev": 4.85}, {"from_charge": "+1", "to_charge": "+2", "above_valence_edge_in_hse06_ev": 0.29, "below_conduction_edge_in_hse06_ev": 5.38}], "u_by_charge_in_hse06_ev": {"+2": -0.97}, "states_in_hse06": [{"charge": "+3", "unpaired_electrons": 0, "lowest_of_the_charges_tried_at_fermi_levels": "below 3.31 eV", "formation_energy_in_r2scan_ev": -5.18, "correction_included_in_hse06_ev": 2.23, "bonds_of_the_added_B": "O at 1.43, O at 1.46, O at 1.51, O at 1.57 Å", "other_minima": [{"uncorrected_energy_over_this_in_hse06_ev": 0.08, "unpaired_electrons": 0}], "unpaired_electrons_tried_in_either_method": [0], "starts": {"HSE06": 2, "r²SCAN": 11}, "largest_force_ev_per_angstrom": 0.015, "relaxed_positions_of_atoms_that_moved_over_0.15_angstrom": {"Al3": [10.63, 10.97, 10.12], "Al11": [3.02, 6.97, 6.41], "Al12": [0.73, 3.42, 9.81], "Al16": [9.57, 1.56, 2.35], "Al17": [3.64, 7.61, 8.93], "Al20": [4.64, 1.94, 3.99], "Al21": [2.12, 1.2, 8.61], "Al28": [2.18, 0.75, 0.88], "Al29": [0.45, 2.87, 6.51], "Al30": [1.33, 8.95, 7.8], "Al31": [2.5, 6.48, 2.86], "Al34": [4.9, 1.99, 7.36], "Al35": [3.67, 10.23, 6.61], "Al37": [2.87, 3.99, 4.85], "Al38": [5.01, 5.18, 5.57], "Al40": [3.07, 4.31, 8.11], "Al44": [8.58, 9.75, 1.06], "O45": [1.8, 4.72, 3.25], "O48": [5.44, 1.75, 5.59], "O52": [4.76, 6.91, 5.95], "O54": [2.3, 8.18, 3.53], "O58": [2.5, 5.94, 4.95], "O60": [0.87, 1.48, -0.37], "O61": [3.31, 1.31, 10.01], "O63": [7.04, 3.31, 8.04], "O65": [1.25, 10.62, 8.46], "O66": [0.53, 2.11, 2.99], "O68": [7.22, 10.86, 2.0], "O71": [6.67, 4.91, 5.83], "O72": [1.58, 2.93, 7.87], "O73": [2.4, 4.14, 9.76], "O76": [1.54, 7.89, 6.3], "O77": [3.23, 8.84, 7.65], "O78": [3.13, 6.12, 7.99], "O80": [9.44, 0.42, 1.04], "O81": [0.96, 4.24, 5.42], "O82": [7.27, 9.67, 10.33], "O84": [4.52, 4.31, 4.06], "O87": [1.39, 6.8, 1.42], "O88": [4.98, 3.9, 0.5], "O90": [4.56, 3.27, 8.67], "O91": [9.25, 2.59, 7.0], "O92": [0.35, 6.46, 4.08], "O93": [5.42, 7.67, 8.55], "O94": [9.91, 9.17, 10.52], "O97": [3.39, 1.0, 7.32], "O98": [8.75, 8.67, 2.61], "O99": [3.77, 4.13, 6.42], "O102": [1.74, 10.1, 11.02], "O103": [6.13, 0.82, 7.77], "O108": [9.73, 8.9, 5.02], "B111": [1.17, 5.35, 4.54]}}, {"charge": "+2", "unpaired_electrons": 1, "carriers": "on or beside the defect", "formation_energy_in_r2scan_ev": -2.43, "correction_included_in_hse06_ev": 1.06, "bonds_of_the_added_B": "O at 1.45, O at 1.50, O at 1.53 Å", "atoms_with_most_spin": [{"atom": "B111", "spin": 0.62}], "other_minima": [{"uncorrected_energy_over_this_in_hse06_ev": 0.26, "unpaired_electrons": 1}], "unpaired_electrons_tried_in_either_method": [1], "starts": {"HSE06": 2, "r²SCAN": 21}, "largest_force_ev_per_angstrom": 0.012, "relaxed_positions_of_atoms_that_moved_over_0.15_angstrom": {"Al3": [10.63, 10.95, 10.12], "Al6": [7.85, 6.15, 5.77], "Al12": [0.74, 3.4, 9.77], "Al16": [9.57, 1.54, 2.34], "Al17": [3.66, 7.62, 8.97], "Al21": [2.12, 1.18, 8.61], "Al28": [2.19, 0.71, 0.89], "Al29": [0.43, 2.85, 6.51], "Al30": [1.37, 8.9, 7.81], "Al31": [2.56, 6.41, 3.06], "Al34": [4.89, 2.05, 7.31], "Al35": [3.69, 10.25, 6.63], "Al37": [2.79, 4.05, 4.86], "Al40": [3.12, 4.33, 8.11], "Al44": [8.57, 9.76, 1.09], "O45": [1.78, 4.65, 3.27], "O48": [5.47, 1.78, 5.57], "O54": [2.3, 8.15, 3.61], "O58": [3.04, 5.92, 4.91], "O59": [8.34, 5.86, 4.11], "O60": [0.88, 1.46, -0.37], "O61": [3.31, 1.28, 10.01], "O63": [7.03, 3.33, 8.02], "O65": [1.27, 10.58, 8.46], "O66": [0.55, 2.05, 2.96], "O68": [7.23, 10.87, 2.01], "O71": [6.57, 4.92, 5.8], "O72": [1.53, 2.89, 7.89], "O73": [2.41, 4.12, 9.74], "O76": [1.58, 7.77, 6.33], "O77": [3.24, 8.83, 7.65], "O80": [9.44, 0.41, 1.03], "O81": [0.94, 4.24, 5.42], "O82": [7.25, 9.72, 10.37], "O87": [1.43, 6.76, 1.48], "O90": [4.57, 3.25, 8.69], "O92": [0.34, 6.36, 4.03], "O93": [5.43, 7.74, 8.63], "O94": [9.89, 9.18, 10.52], "O97": [3.39, 1.03, 7.32], "O98": [8.76, 8.69, 2.62], "O99": [3.77, 4.05, 6.43], "O102": [1.74, 10.06, 11.03], "O108": [9.75, 8.88, 5.04], "B111": [0.57, 4.89, 4.18]}}, {"charge": "+1", "unpaired_electrons": 0, "carriers": "on or beside the defect", "lowest_of_the_charges_tried_at_fermi_levels": "above 3.31 eV", "formation_energy_in_r2scan_ev": -0.29, "correction_included_in_hse06_ev": 0.29, "bonds_of_the_added_B": "O at 1.36, O at 1.45, Al at 2.10 Å", "unpaired_electrons_tried_in_either_method": [0, 2], "starts": {"HSE06": 1, "r²SCAN": 27}, "largest_force_ev_per_angstrom": 0.04, "relaxed_positions_of_atoms_that_moved_over_0.15_angstrom": {"Al11": [3.15, 6.91, 6.62], "Al17": [3.94, 7.59, 8.99], "Al26": [3.59, 2.95, 10.55], "Al29": [0.41, 2.37, 6.83], "Al31": [2.23, 6.44, 2.79], "Al37": [2.68, 4.0, 4.61], "Al38": [5.04, 5.06, 5.64], "Al40": [3.17, 4.35, 8.24], "O45": [1.99, 4.67, 3.13], "O51": [0.4, 1.18, 5.55], "O52": [4.84, 6.83, 5.98], "O58": [2.55, 5.44, 5.71], "O72": [1.12, 2.16, 8.38], "O73": [2.31, 3.9, 9.76], "O78": [3.46, 6.1, 8.26], "O79": [5.63, 2.61, 2.69], "O81": [1.11, 3.73, 5.87], "O84": [4.44, 4.32, 4.13], "O87": [1.45, 6.79, 1.2], "O90": [4.56, 3.13, 8.96], "O99": [4.35, 3.88, 6.73], "B111": [1.83, 4.59, 6.64]}}]}